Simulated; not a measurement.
{"formula": "Sr4SnS5", "space_group": "I4", "property": "Raman spectrum", "method": {"name": "harmonic modes at Γ, from force constants by displacements in r²SCAN+rVV10, and Born charges and Raman tensors by perturbation theory in r²SCAN, with Placzek's formula for a powder's areas at 532 nm and 300 K, off resonance", "program": "The DFT code, with our own scripts for the modes, their symmetries and their areas", "known_error": "In our tests on 40 insulators, half of 110 measured Raman lines were met within 1.4%, and nine in ten within 7%; the line of largest area was the one that is measured strongest in 8 of 10 crystals (whose spectra we took from memory), and no efficiency was set against a measured one."}, "notes": ["Strongest means of largest area. Widths aren't calculated, and a narrow line may stand taller.", "Only a few kinds of bond are examined in naming a mode's motion, so it may also stretch others.", "Stability away from Γ wasn't calculated.", "The values leave out spin–orbit coupling.", "The remaining notes are on the crystal's structure and ground state.", "The gap in r²SCAN+rVV10 is typically 20 to 30% too narrow, by our tests."], "caution": "Some of these results are doubtful; see the notes after them.", "values": {"lines_allowed_by_symmetry": 20, "strongest_line_cm-1": 185, "strongest_line_percent_of_area": 56, "strongest_line_efficiency_1e-9_per_cm_per_sr": 3900, "total_efficiency_1e-9_per_cm_per_sr": 6800, "lines": [{"frequency_cm-1": 62, "symmetry": "E", "area_percent_of_strongest": 3, "kinetic_energy_and_motion": "Sn 69%, Sr 18%; stretches Sn–S antisymmetrically"}, {"frequency_cm-1": 79, "symmetry": "A", "area_percent_of_strongest": 6, "kinetic_energy_and_motion": "Sn 55%, Sr 23%, S 22%"}, {"frequency_cm-1": 99, "symmetry": "B", "area_percent_of_strongest": "<1", "kinetic_energy_and_motion": "Sr 87%"}, {"frequency_cm-1": 101, "symmetry": "E", "area_percent_of_strongest": "<1", "kinetic_energy_and_motion": "Sr 84%, S 16%"}, {"frequency_cm-1": 111, "symmetry": "B", "area_percent_of_strongest": "<1", "kinetic_energy_and_motion": "Sr 96%"}, {"frequency_cm-1": 113, "symmetry": "A", "area_percent_of_strongest": 2, "kinetic_energy_and_motion": "Sr 94%"}, {"frequency_cm-1": 131, "symmetry": "E", "area_percent_of_strongest": "<1", "kinetic_energy_and_motion": "Sr 82%"}, {"frequency_cm-1": 137, "symmetry": "A", "area_percent_of_strongest": 4, "kinetic_energy_and_motion": "Sr 89%"}, {"frequency_cm-1": 143, "symmetry": "B", "area_percent_of_strongest": "<1", "kinetic_energy_and_motion": "Sr 90%"}, {"frequency_cm-1": 152, "symmetry": "E", "area_percent_of_strongest": 2, "kinetic_energy_and_motion": "S 72%, Sr 27%"}, {"frequency_cm-1": 185, "symmetry": "A", "area_percent_of_strongest": 100, "kinetic_energy_and_motion": "S 78%; stretches Sn–S antisymmetrically"}, {"frequency_cm-1": 192, "symmetry": "B", "area_percent_of_strongest": 1, "kinetic_energy_and_motion": "S 90%; stretches Sn–S antisymmetrically"}, {"frequency_cm-1": 197, "symmetry": "A", "area_percent_of_strongest": 4, "kinetic_energy_and_motion": "S 77%, Sr 21%"}, {"frequency_cm-1": 203, "symmetry": "E", "area_percent_of_strongest": 1, "kinetic_energy_and_motion": "S 84%, Sr 16%; turns SnS₅ groups"}, {"frequency_cm-1": 212, "symmetry": "E", "area_percent_of_strongest": 4, "kinetic_energy_and_motion": "S 87%; bends SnS₅ groups"}, {"frequency_cm-1": 212, "symmetry": "A", "area_percent_of_strongest": 29, "kinetic_energy_and_motion": "S 90%; turns SnS₅ groups"}, {"frequency_cm-1": 212, "symmetry": "B", "area_percent_of_strongest": "<1", "kinetic_energy_and_motion": "S 86%; bends SnS₅ groups"}, {"frequency_cm-1": 226, "symmetry": "A", "area_percent_of_strongest": 9, "kinetic_energy_and_motion": "S 92%; stretches Sn–S symmetrically"}, {"frequency_cm-1": 227, "symmetry": "E", "area_percent_of_strongest": 8, "kinetic_energy_and_motion": "S 94%; bends SnS₅ groups"}, {"frequency_cm-1": 232, "symmetry": "B", "area_percent_of_strongest": 2, "kinetic_energy_and_motion": "S 96%; bends SnS₅ groups"}], "optical_modes_by_where_symmetry_allows_them": {"Raman": "6B", "Raman and infrared": "7A + 7E"}, "mean_electronic_permittivity": 5.42}, "structure": {"cell": {"a": 9.461, "c": 6.015}, "sites": [["Sr", "8c", 0.1014, 0.2993, 0], ["Sn", "2a", 0, 0, 0.4887], ["S", "2a", 0, 0, 0.0578], ["S", "8c", 0.0999, 0.3, 0.4983]], "relaxed_in": "r²SCAN+rVV10", "starting_structure": "a calculated one from the Alexandria database"}, "ground_state": {"method": "r²SCAN+rVV10", "program": "dft", "energy_above_hull_meV_per_atom": 24, "magnetic_order": "none"}, "notes_on_the_results": {"notes": ["In the vibration at 185 cm⁻¹, with the largest move of an atom taken as 0.1 Å, the first-order changes of length include −0.04 to +0.13 Å for Sn–S (2.59 to 2.99 Å long, and changing most at 2.59) and −0.03 to +0.04 Å for Sr–S (2.98 to 3.02 Å long, and changing most at 3.01).", "For the three strongest lines, the sites with at least 15% of the kinetic energy are: S1 (39%) and S2 (38%) in the A line at 185 cm⁻¹; S2 (72%) and S1 (18%) in the A line at 212 cm⁻¹; S2 (78%) in the A line at 226 cm⁻¹. An element's sites are numbered in the structure's order.", "With a least direct gap of only 2.49 eV in r²SCAN+rVV10, the Raman strengths are rough, and in our test a gap of 1.2 eV gave ZnO the wrong strongest line. They grow fast as a gap narrows, so any error in the gap shows in them, and a laser of 2.33 eV that is near the real gap, or above it, gives other strengths, by resonance.", "Polar modes are given at their transverse frequencies, with only the Raman area that is scattered within about 15 cm⁻¹ of those. Their longitudinal and oblique waves scatter at other frequencies, up to 290 cm⁻¹, and are left out of the lines, the total and the shares."]}, "run_times": {"this_property": ["r²SCAN+rVV10 finite-difference Γ-point phonons with their ground state (10 atoms, 48 k-points): 59 s on 16 vCPUs (Intel Xeon).", "r²SCAN DFPT permittivity and Born charges with their ground state (10 atoms, 48 k-points, 192-point k-mesh for the density and further k-points of its own for the field's response): 54 s on 16 vCPUs (AMD EPYC).", "r²SCAN DFPT Raman tensors and χ⁽²⁾ with their ground state (10 atoms, 4×4×4 k-mesh, 8×8×8 k-mesh for the density and further k-points of its own for the field's response): 9.8 min on 16 vCPUs (Intel Xeon).", "Together these used 3.1 vCPU-hours."]}}